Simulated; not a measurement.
{"formula": "Pd4Au3Sb2", "space_group": "C2/m", "property": "Mössbauer parameters", "of": {"nucleus": "121Sb"}, "method": {"name": "r²SCAN", "program": "dft", "known_error": "In our tests its isomer shifts missed 16 measured ones by 0.5 mm/s on average, and its quadrupole couplings missed 83 measured ones of various elements, three of them Sb's, by 10% in the median."}, "notes": ["The parameters are for atoms at rest. Velocities are for the γ ray of 37.13 keV. The coupling is eQVzz, for the ground level's tabulated quadrupole moment Q of −543 mb (Stone, IAEA, INDC(NDS)-0833, 2021).", "The isomer shift is against InSb, from the density at the nucleus by a straight line that is fitted to the measured shifts of 16 sites. In our tests that line put InSb itself at +0.47 mm/s, and not at zero. How well it ranks similar crystals hasn't been tested.", "Spin–orbit coupling is left out, which can move the gradients at and beside Au and Sb. In our tests it moved some heavy elements' by next to nothing, and Bi's in Bi₂Se₃ by over half."], "values": {"sites": {"Sb": {"isomer_shift_mm_per_s": -0.71, "quadrupole_coupling_mm_per_s": -5.45, "Vzz_1e21_V_per_m2": 12.4, "asymmetry": 0.01, "Vzz_axis": "along c (along its bonds to Au and Pd)"}}}, "structure": {"cell": {"a": 7.863, "b": 4.557, "c": 8.741, "beta": 90.25}, "sites": [["Pd", "4i", 0, 0, 0.6734], ["Pd", "4i", 0.3337, 0, 0.8736], ["Au", "2a", 0, 0, 0], ["Au", "4i", 0.3331, 0, 0.5395], ["Sb", "4i", 0.333, 0, 0.209]], "relaxed_in": "r²SCAN", "starting_structure": "a calculated one from the Alexandria database"}, "ground_state": {"method": "r²SCAN", "program": "dft", "energy_above_hull_meV_per_atom": 81, "magnetic_order": "none"}, "notes_on_the_results": {"notes": ["By Löwdin's projections, Sb's valence shell holds 1.69 s and 3.34 p electrons, of which the p orbital along the axis of Vzz holds 1.07 electrons, and the two across it 1.14 each on average. These counts move charge from anions to cations, so they compare only between sites with like neighbours, and to about 0.03 electron. In our tests an imbalance of under 0.2 electron followed the gradient poorly. In a few test crystals an s electron was worth about −19 mm/s of shift, and a p electron +1.", "The remaining notes are on the crystal's structure and ground state.", "The crystal's structure is within 0.1 Å of space group P-3m1."]}, "run_times": {"this_property": ["r²SCAN single point with electric field gradients, 2 runs (9 atoms): 25 s (1,200 k-points) and 37 s (2,592 k-points) on 16 vCPUs.", "r²SCAN single point (9 atoms, 605 k-points): 19 s on 16 vCPUs (AMD EPYC).", "Together these used 22 vCPU-minutes."]}}